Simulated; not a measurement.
{"formula": "Sc2Mg3Ni2", "space_group": "Cmmm", "property": "relaxed structure and formation energy", "method": {"name": "r²SCAN", "program": "dft", "known_error": "On alloys and other crystals with few anions or none in our tests, it missed measured formation enthalpies by 0.05 eV per atom and volumes by 1.5% on average. Its competing phases and elements may have used any of our builds. Put on one zero, their energies agreed within 0.13 meV per atom in nine of ten, but about one magnetic run in fifty ended in another state."}, "notes": ["A learned potential took the relaxation's first steps, and DFT finished it. No distortion of lower symmetry was looked for, except any that an order of spins or orbitals brings, so the crystal may be unstable against one.", "The hull is built from a list of measured and predicted phases of these elements, in the same method. Most of those were relaxed by a learned potential and then loosely by DFT, which in a few left the potential's cell as it was.", "In our tests the cohesive energies of 22 transition metals missed by 0.4 eV per atom on average, and a compound carries its elements' errors in proportion.", "The states at the Fermi level are averaged over about 0.1 eV.", "A label such as Mg1 counts that element's sites, in the structure's order.", "The formation energy is relative to hcp Sc (ferromagnetic in r²SCAN, unlike the real metal; the moments lower that metal by about 40 meV per Sc atom), hcp Mg and ferromagnetic fcc Ni.", "Our list of phases has no other structure of this formula, so none was compared."], "structure": {"cell": {"a": 3.717, "b": 21.219, "c": 3.392}, "sites": [["Sc", "4i", 0, 0.1809, 0], ["Mg", "2a", 0, 0, 0], ["Mg", "4j", 0, 0.4146, 0.5], ["Ni", "4j", 0, 0.2869, 0.5]], "relaxed_in": "r²SCAN", "before_relaxation": {"source": "a calculated one, made by putting other elements into a structure from the Materials Project or the Crystallography Open Database and relaxing it with the learned potential PET-OMat", "space_group": "Cmmm", "cell": {"a": 3.779, "b": 21.012, "c": 3.401}, "sites": [["Sc", "4i", 0, 0.1807, 0], ["Mg", "2a", 0, 0, 0], ["Mg", "4j", 0, 0.4154, 0.5], ["Ni", "4j", 0, 0.2873, 0.5]]}}, "values": {"formation_energy_eV_per_atom": -0.274, "energy_above_hull_meV_per_atom": 0, "cohesive_energy_eV_per_atom": 3.49, "band_gap_eV": 0.0, "states_at_fermi_level_per_eV_per_atom": 0.5, "unenhanced_sommerfeld_coefficient_mJ_per_K2_per_mol_of_atoms": 1.18, "density_g_per_cm3": 3.48, "volume_Å3_per_atom": 19.11, "magnetic_order": "none", "dimensions_of_bonding": 3, "is_polar": false, "nearest_neighbours_Å": {"Ni–Ni": 2.43, "Sc–Ni": 2.61, "Mg–Ni": 2.71, "Mg–Mg": 3.1}, "neighbours": {"Sc": "6 Ni (4 at 2.61 and 2 at 2.82 Å), 4 Mg at 3.23 Å and 4 Sc (2 at 3.39 and 2 at 3.47 Å)", "Mg1": "10 Mg (8 at 3.10 and 2 at 3.39 Å)", "Mg2": "1 Ni at 2.71 Å, 6 Mg (4 at 3.10 and 2 at 3.39 Å) and 4 Sc at 3.23 Å", "Ni": "2 Ni at 2.43 Å, 6 Sc (4 at 2.61 and 2 at 2.82 Å) and 1 Mg at 2.71 Å"}, "lowest_mixture_of_other_formulas": [{"formula": "ScMgNi", "space_group": "Cmcm", "share_of_atoms": 0.857, "formation_energy_eV_per_atom": -0.311, "structure_is_from": "Alexandria"}, {"formula": "Mg", "share_of_atoms": 0.143}], "energy_above_that_mixture_meV_per_atom": -8}, "notes_on_the_results": {"notes": ["The relaxed crystal is itself among the listed phases, one built by analogy with a form of Tb₂Mg₃Ni₂.", "No lower state came from starting with parallel or opposed spins."]}, "run_times": {"relaxation_and_ground_state": ["r²SCAN single point, 11 runs: from 4 s (7 atoms, 240 k-points, light settings) to 40 s (14 atoms, 120 k-points, spin-polarised, light settings) on 4 vCPUs, summing to 3.0 min.", "r²SCAN relaxation, 2 runs (7 atoms): 13 s (288 k-points, 6 steps) and 61 s (704 k-points, 5 steps) on 4 vCPUs.", "r²SCAN single point with band energies (7 atoms, 336 k-points, bands at 292 k-points): 29 s on 4 vCPUs (Intel Xeon Platinum 8488C).", "Together these used 19 vCPU-minutes."]}}